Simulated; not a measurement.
{"material": "amorphous W₈₀Si₂₀", "family": "amorphous metals", "design": {"base": "W", "second": "Si", "second_percent": 20, "third": null, "third_percent": 0, "fourth": null, "fourth_percent": 0}, "nominal_atomic_percent": {"Si": 20.0, "W": 80.0}, "method": "One cell of this glass, which learned potentials quenched from the melt and DFT then relaxed. One cell's values scatter about the glass's. So fast a quench leaves more disorder than a real glass has, and the composition may really crystallise or unmix. VASP then calculated the cells in r²SCAN at one k-point, without spin. A cell counts as relaxed if no force is over 0.15 eV/Å. For the moduli, our DFT code relaxed the atoms of this cell further, to a tolerance of 0.01 eV/Å, in r²SCAN at one k-point, at VASP's volume and with spin treated as in VASP. No atom moved by more than 0.06 Å. Our DFT code then relaxed the atoms again under each of six strains, at ±1%. A cell gives no moduli if an atom then moves by over 0.15 Å. One k-point is coarse for a metal, so a finer mesh could move the moduli either way. The moduli are Voigt's averages, an upper bound. Neighbours are counted within the mean of their solid-angle shells, and their means are over the atoms. The mean bond length averages each kind of bond's median. The formation energy is from the elements' crystals and molecules, whose runs had their own cutoff and k-meshes, with no correction.", "check_against_measurements": {"summary": "Against measurements on amorphous metals, this method's mean error, and its root-mean-square error in a change, were: density 3% high and 9% (31 cases); Young's modulus 9% low and 17% (58 cases, and 2 with no value). Over amorphous materials of all sorts, they were 1% high and 2% for 50 bond lengths, and 1% high and 13% for 53 coordination numbers. No formation energy or thermal conductivity was compared. Magnetisations were compared almost only for alloys rich in Fe, Co and Ni. The spins start parallel, so a dilute alloy can keep a moment here and really be no ferromagnet, as Co₄₅Y₅₅ did, with 0.12 T. Moduli for which DFT relaxed the atoms under strain, as here, weren't compared with measurements. In those that were, a learned potential proposed how the atoms shift, which relaxes them less fully, and so gives stiffer values. So this record's method is probably further below measured moduli, on average, than that comparison shows.", "properties": {"density": {"bar": "missed, with an error in a change of 9%, against a bar of 5.5% and 80% for predicting no change", "least_change_taken_as_resolved": "10%"}, "Young's modulus": {"bar": "unchecked", "least_change_taken_as_resolved": "22%"}}}, "atoms_in_the_cell": {"Si": 20, "W": 80}, "density_g_per_cm3": 16.227, "youngs_modulus_gpa": 201.19, "mean_coordination": 12.44, "mean_bond_length_angstrom": 2.839, "formation_energy_ev_per_atom": 0.23, "bulk_modulus_gpa": 264.561, "shear_modulus_gpa": 73.253, "failures": [], "structure_from_the_learned_potential": {"cubic_cell_side_angstrom": 11.6, "positions_angstrom": {"Si": [[11.567, 6.655, 7.032], [2.047, 8.039, 8.804], [11.598, 5.346, 4.08], [0.957, 9.274, 2.074], [10.452, 8.518, 5.234], [8.109, 8.675, 3.629], [10.253, 1.666, 9.053], [5.309, 9.13, 9.192], [5.773, 1.135, 2.932], [3.072, 2.788, 6.524], [3.243, 3.599, 1.546], [0.998, 1.59, 0.656], [8.913, 8.458, 10.143], [7.646, 0.923, 0.456], [0.067, 5.596, 11.27], [6.779, 9.614, 1.028], [4.362, 10.63, 5.496], [0.032, 10.69, 4.973], [4.869, 6.598, 0.424], [6.09, 6.583, 4.77]], "W": [[3.489, 1.666, 11.379], [1.142, 4.487, 6.208], [5.922, 3.419, 4.155], [1.094, 0.795, 9.901], [5.611, 7.086, 7.38], [2.623, 6.745, 6.649], [8.284, 7.331, 5.866], [6.961, 10.748, 10.18], [10.457, 2.621, 6.722], [4.017, 7.973, 4.729], [4.034, 4.535, 8.137], [4.766, 5.383, 2.645], [8.138, 3.215, 11.375], [8.46, 3.481, 8.473], [10.72, 3.156, 10.937], [8.325, 0.67, 7.58], [3.251, 1.245, 2.467], [7.996, 2.55, 2.744], [11.205, 7.4, 9.423], [2.414, 5.776, 3.682], [6.518, 5.066, 9.498], [0.574, 0.61, 2.908], [2.179, 3.214, 3.984], [5.985, 7.75, 2.48], [6.869, 4.942, 6.557], [6.951, 5.23, 1.045], [8.159, 2.915, 5.567], [2.533, 5.768, 0.559], [9.827, 10.804, 9.542], [2.45, 11.559, 7.245], [2.554, 10.788, 0.834], [0.991, 9.12, 6.805], [8.575, 6.509, 8.318], [9.766, 5.1, 5.98], [9.711, 0.859, 4.607], [11.539, 10.831, 0.42], [9.966, 7.048, 3.339], [7.979, 5.272, 3.649], [6.361, 9.233, 5.318], [3.795, 9.1, 7.296], [0.583, 6.68, 1.982], [6.761, 0.583, 5.182], [3.214, 8.072, 2.146], [7.819, 11.186, 2.867], [1.716, 3.535, 10.678], [4.37, 4.231, 10.771], [1.728, 5.614, 9.118], [1.138, 8.154, 4.33], [9.96, 1.451, 1.483], [4.868, 10.314, 2.957], [9.024, 10.393, 0.452], [10.022, 8.972, 7.678], [5.87, 2.535, 7.173], [4.579, 9.106, 0.029], [1.038, 1.458, 5.439], [5.277, 0.08, 0.65], [1.119, 2.64, 8.104], [8.757, 10.349, 5.669], [1.886, 8.288, 11.309], [5.721, 2.816, 1.077], [0.71, 9.962, 9.471], [5.533, 11.435, 7.619], [11.211, 0.049, 7.284], [0.65, 3.852, 1.828], [9.767, 4.745, 1.615], [2.393, 10.465, 3.974], [4.207, 4.948, 5.513], [4.053, 6.924, 9.616], [3.718, 1.945, 8.857], [10.775, 8.157, 0.359], [8.393, 7.562, 1.275], [9.123, 5.741, 10.75], [10.232, 10.019, 2.945], [3.758, 11.03, 9.761], [4.184, 1.376, 4.938], [10.631, 3.108, 3.944], [6.694, 7.478, 10.522], [6.197, 1.7, 9.906], [10.878, 4.694, 8.663], [7.447, 9.205, 7.953]]}}, "structure_relaxed_by_dft": {"cubic_cell_side_angstrom": 11.604, "positions_angstrom": {"Si": [[11.578, 6.699, 7.014], [2.031, 8.067, 8.819], [11.551, 5.285, 3.983], [0.964, 9.3, 2.1], [10.416, 8.525, 5.263], [8.099, 8.755, 3.677], [10.263, 1.664, 9.021], [5.238, 9.138, 9.135], [5.751, 1.197, 2.963], [3.05, 2.838, 6.535], [3.312, 3.624, 1.616], [0.948, 1.524, 0.606], [8.951, 8.467, 10.18], [7.726, 0.951, 0.314], [0.098, 5.592, 11.318], [6.762, 9.599, 1.069], [4.418, 10.669, 5.508], [0.04, 10.674, 4.887], [4.882, 6.654, 0.43], [6.064, 6.497, 4.802]], "W": [[3.498, 1.67, 11.385], [1.074, 4.516, 6.157], [5.977, 3.505, 4.143], [1.136, 0.806, 9.862], [5.623, 7.088, 7.435], [2.607, 6.724, 6.683], [8.264, 7.301, 5.872], [6.958, 10.694, 10.167], [10.459, 2.599, 6.677], [4.018, 7.924, 4.725], [4.037, 4.588, 8.205], [4.783, 5.433, 2.632], [8.185, 3.269, 11.409], [8.422, 3.473, 8.468], [10.768, 3.186, 10.887], [8.274, 0.682, 7.626], [3.225, 1.221, 2.431], [8.05, 2.547, 2.742], [11.19, 7.328, 9.456], [2.415, 5.779, 3.664], [6.567, 5.061, 9.544], [0.594, 0.589, 2.898], [2.133, 3.186, 3.993], [5.988, 7.78, 2.567], [6.875, 4.945, 6.616], [6.98, 5.247, 1.033], [8.138, 2.891, 5.583], [2.573, 5.753, 0.551], [9.803, 10.821, 9.52], [2.523, 0.086, 7.28], [2.534, 10.773, 0.809], [0.975, 9.186, 6.746], [8.566, 6.526, 8.336], [9.771, 5.092, 5.987], [9.696, 0.821, 4.64], [11.512, 10.753, 0.417], [9.922, 7.052, 3.378], [7.954, 5.27, 3.656], [6.33, 9.158, 5.396], [3.654, 9.178, 7.278], [0.614, 6.721, 2.003], [6.739, 0.498, 5.157], [3.232, 8.073, 2.128], [7.829, 11.29, 2.825], [1.802, 3.556, 10.67], [4.491, 4.219, 10.882], [1.682, 5.622, 9.084], [1.05, 8.104, 4.304], [10.011, 1.48, 1.42], [4.918, 10.347, 2.963], [8.983, 10.383, 0.483], [10.074, 8.916, 7.747], [5.827, 2.504, 7.091], [4.582, 9.15, 0.038], [1.034, 1.421, 5.453], [5.32, 0.105, 0.623], [1.106, 2.677, 8.115], [8.701, 10.369, 5.795], [1.811, 8.19, 11.289], [5.76, 2.787, 1.079], [0.708, 9.989, 9.469], [5.587, 11.46, 7.642], [11.254, 0.001, 7.257], [0.748, 3.83, 1.747], [9.806, 4.767, 1.642], [2.462, 10.432, 3.978], [4.153, 4.934, 5.516], [4.043, 6.934, 9.621], [3.777, 2.024, 8.878], [10.767, 8.116, 0.38], [8.376, 7.57, 1.301], [9.178, 5.747, 10.77], [10.197, 10.001, 2.919], [3.756, 11.086, 9.767], [4.172, 1.418, 4.961], [10.636, 3.033, 3.924], [6.701, 7.49, 10.491], [6.219, 1.722, 9.916], [10.84, 4.639, 8.611], [7.458, 9.188, 7.997]]}}, "run_times": ["tight r²SCAN relaxation in our DFT code, 6 runs (100 atoms): 35 to 94 s each on 16 vCPUs (Intel Xeon).", "r²SCAN relaxations in our DFT code at a strain of each sign, 19 runs (100 atoms): 37 to 174 s each on 16 vCPUs (AMD EPYC, Intel Xeon)."]}